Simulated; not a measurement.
{"material": "P6₃/mmc Ti₂GaN(10-10) on Immm Ti₃B₄(001)", "family": "joints between two conductors", "design": {"substrate": "Ti3B4", "film": "Ti2GaN", "fit": 1}, "method": "One abrupt interface between two stoichiometric slabs in vacuum, at 0 K, with the film strained to the substrate. Indices are on the axes of each space group's standard setting. Each crystal was relaxed beforehand in r²SCAN+rVV10 in VASP. The learned potential PET-MAD ranked its faces and endings, and with D3 chose the arrangement, and but for magnetic metals and some other magnets set the film's thinning and inner displacements and each slab's far face, which DFT holds as they are. r²SCAN+rVV10 in our DFT code (PAW, 480 eV, dipole correction) relaxed up to 6 Å on each side of the interface, and the same atoms of each slab alone, for up to three pairs of endings. The values are those of the pair with the highest work of separation less the cost of its two cuts, which is the potential's less what the bare slabs gain in DFT.", "check_against_measurements": {"summary": "The works were compared with published values for 30 pairs. The 6 pairs of solid elements, whose values rest on estimated surface energies, were 0.27 J/m² off (root mean square), but the 24 of a metal on a carbide, nitride or boride, mostly measured as liquid drops and then raised by 28% (the median by which the solid metals' calculated surface energies exceed their liquids' measured surface tensions), were 1.3 J/m² too high on average, and their differences hardly beat predicting none (1.15 against 1.26 J/m²). The work functions of 41 faces, nearly all of elements, were 0.31 eV off, and 0.11 eV too low on average. Works between other compounds, and the distance, are unchecked. About a fifth of the library was added after this comparison: most of its magnets, ordered alloys and semimetals, every crystal of over 24 atoms, and those with Pr, Nd or a noble gas.", "properties": {"work of separation": {"bar": "missed, with an error in a change of 1.18 J/m², against a bar of 0.45 and 1.44 for predicting no change", "least_change_taken_as_resolved": "1.45 J/m²"}, "contact potential": {"bar": "missed, with an error in a change of 0.41 eV, against a bar of 0.30 and 0.82 for predicting no change", "least_change_taken_as_resolved": "0.45 eV"}}}, "warnings": ["Nothing tests how far the two crystals would react in time, or whether this interface could be grown. Other faces, endings or oxygen contents can give very different values."], "caution": "Some of these results are doubtful; see the notes after them.", "substrate": {"formula": "Ti3B4", "space_group": "Immm", "lattice_lengths_A": [3.033, 3.254, 13.715], "face": "(001)", "cells_in_the_ending": 1, "outer_planes_before_relaxing": "Ti, B at 0.7 Å, B at 1.7 Å, Ti at 2.5 Å", "on_the_relaxed_bare_face": "each element's outermost atom lies at a depth of 0.0 Å for Ti and 0.7 Å for B", "bare_work_function_eV": 3.84}, "film": {"formula": "Ti2GaN", "space_group": "P6_3/mmc", "lattice_lengths_A": [2.993, 2.993, 13.243], "face": "(10-10)", "cells_in_the_ending": 1, "outer_planes_before_relaxing": "Ga, Ti₂ at 0.9 Å, N₂ at 1.7 Å, Ti₂Ga at 2.6 Å", "on_the_relaxed_bare_face": "each element's outermost atom lies at a depth of 0.0 Å for Ga, 0.8 Å for Ti and 1.5 Å for N", "note": "The lattice lengths are the unstrained crystal's, and the bare levels the strained film's.", "bare_work_function_eV": 4.01}, "fit": "1 cell of Ti₂GaN(10-10) on 4 of Ti₃B₄(001), with [1-210] along [100], in 39.5 Å² and 96 atoms; the film is strained by +1.4% and −1.7% in the plane and +0.6% along its normal", "values": {"work_of_separation_J_per_m2": 2.66, "shortest_distance_across_A": 2.15, "contact_potential_eV": 0.17}, "standard_errors": {}, "definitions": {"work_of_separation_J_per_m2": "The energy to part the interface into two relaxed slabs, with the film still strained.", "shortest_distance_across_A": "The shortest distance between an atom of the substrate and one of the film.", "contact_potential_eV": "The film's work function less the substrate's, on the bare faces that join."}, "search": ["the learned potential PET-MAD, with D3's dispersion, relaxed 32 placings, and has a work of separation of 3.54 J/m² for this one", "Ti₃B₄ ends, before relaxing and in one cell of its face, in Ti, B at 0.7 Å, B at 1.7 Å, Ti at 2.5 Å", "Ti₂GaN ends, before relaxing and in one cell of its face, in Ga, Ti₂ at 0.9 Å, N₂ at 1.7 Å, Ti₂Ga at 2.6 Å"], "other_endings": [], "bonding": "shortest distance across 2.15 Å (N–Ti, the film's atom first); contacts within 1.17 times their covalent radii and 0.7 Å of both atoms' shortest: N–Ti 5.1 per nm² at 2.15 Å, Ti–B 5.1 per nm² at 2.40 Å, Ga–Ti 2.5 per nm² at 2.54 Å, Ti–Ti 20.3 per nm² at 2.69–2.97 Å", "structure": {"cell_A": [[3.033, 0.0, 0.0], [0.0, 13.016, 0.0], [0.0, 0.0, 40.32]], "symbols": "Ti B B Ti B B Ti Ti B B Ti B B Ti Ti B B Ti B B Ti Ti B B Ti B B Ti Ti B B Ti B B Ti Ti B B Ti B B Ti Ti B B Ti B B Ti Ti B B Ti B B Ti Ga Ti Ti N N Ti Ti Ga Ti Ti Ga N N Ti Ti Ga Ti Ti Ga N N Ti Ti Ga Ti Ti Ga N N Ti Ti Ga Ti Ti Ga N N Ti Ti Ga", "substrate_atoms": 56, "positions_from_the_learned_potential_A": [[3.03, 1.63, 7.22], [1.51, 3.25, 7.88], [3.03, 0.0, 8.81], [1.51, 1.63, 9.68], [3.03, 0.0, 10.58], [1.52, 0.0, 11.5], [3.03, 1.63, 12.21], [1.52, 3.25, 13.99], [0.0, 1.64, 14.7], [1.52, 1.65, 15.61], [0.0, 13.01, 16.48], [1.52, 1.68, 17.36], [0.0, 1.68, 18.27], [1.52, 13.01, 18.89], [3.03, 4.88, 7.22], [1.51, 6.51, 7.88], [3.03, 3.25, 8.81], [1.51, 4.88, 9.68], [3.03, 3.25, 10.58], [1.52, 3.26, 11.5], [3.03, 4.88, 12.21], [1.52, 6.51, 13.99], [0.0, 4.9, 14.72], [1.52, 4.91, 15.64], [0.0, 3.3, 16.51], [1.52, 4.96, 17.44], [0.0, 4.94, 18.31], [1.52, 3.33, 19.03], [3.03, 8.14, 7.22], [1.51, 9.76, 7.88], [3.03, 6.51, 8.81], [1.51, 8.14, 9.68], [3.03, 6.51, 10.58], [1.52, 6.51, 11.5], [3.03, 8.14, 12.21], [1.52, 9.76, 13.99], [0.0, 8.12, 14.72], [1.52, 8.11, 15.64], [0.0, 6.51, 16.54], [1.52, 8.06, 17.44], [0.0, 8.08, 18.31], [1.52, 6.51, 19.27], [3.03, 11.39, 7.22], [1.51, 0.0, 7.88], [3.03, 9.76, 8.81], [1.51, 11.39, 9.68], [3.03, 9.76, 10.58], [1.52, 9.76, 11.5], [3.03, 11.39, 12.21], [1.52, 13.02, 13.99], [0.0, 11.37, 14.7], [1.52, 11.36, 15.61], [0.0, 9.71, 16.51], [1.52, 11.33, 17.36], [0.0, 11.33, 18.27], [1.52, 9.68, 19.03], [1.53, 6.51, 33.1], [0.01, 8.62, 32.24], [0.0, 4.4, 32.24], [1.52, 3.22, 31.61], [1.52, 9.8, 31.62], [0.0, 10.88, 30.69], [0.0, 2.15, 30.68], [0.01, 6.51, 30.61], [1.52, 8.65, 29.79], [1.52, 4.37, 29.79], [1.53, 0.01, 29.95], [0.0, 3.22, 28.94], [0.0, 9.8, 28.94], [1.52, 10.92, 28.08], [1.52, 2.11, 28.08], [1.52, 6.51, 28.12], [0.0, 8.64, 27.23], [0.0, 4.39, 27.23], [0.0, 0.01, 27.24], [1.52, 3.26, 26.37], [1.52, 9.77, 26.37], [0.0, 10.84, 25.44], [0.0, 2.19, 25.44], [0.01, 6.51, 25.6], [1.52, 8.52, 24.58], [1.52, 4.51, 24.58], [1.52, 0.01, 25.24], [0.0, 3.45, 23.69], [0.0, 9.57, 23.69], [1.52, 10.79, 23.0], [1.52, 2.23, 23.0], [1.52, 6.51, 22.3], [0.0, 8.67, 21.71], [0.0, 4.35, 21.72], [0.0, 13.01, 23.32], [1.52, 3.12, 21.1], [1.52, 9.9, 21.1], [0.0, 11.23, 20.62], [0.0, 1.78, 20.62], [1.52, 13.01, 21.46]], "relaxed_positions_A": [[3.03, 1.63, 7.22], [1.51, 3.25, 7.88], [3.03, 0.0, 8.81], [1.51, 1.63, 9.68], [3.03, 0.0, 10.58], [1.52, 0.0, 11.5], [3.03, 1.63, 12.21], [1.52, 3.25, 13.99], [0.0, 1.64, 14.71], [1.52, 1.64, 15.63], [0.0, 13.02, 16.5], [1.52, 1.68, 17.39], [0.0, 1.67, 18.31], [1.52, 13.02, 18.94], [3.03, 4.88, 7.22], [1.51, 6.51, 7.88], [3.03, 3.25, 8.81], [1.51, 4.88, 9.68], [3.03, 3.25, 10.58], [1.52, 3.26, 11.5], [3.03, 4.88, 12.21], [1.52, 6.51, 13.99], [0.0, 4.89, 14.71], [1.52, 4.89, 15.64], [0.0, 3.29, 16.52], [1.52, 4.93, 17.41], [0.0, 4.93, 18.29], [1.52, 3.35, 19.06], [3.03, 8.14, 7.22], [1.51, 9.76, 7.88], [3.03, 6.51, 8.81], [1.51, 8.14, 9.68], [3.03, 6.51, 10.58], [1.52, 6.51, 11.5], [3.03, 8.14, 12.21], [1.52, 9.76, 13.99], [0.0, 8.13, 14.71], [1.52, 8.12, 15.64], [0.0, 6.51, 16.53], [1.52, 8.08, 17.41], [0.0, 8.09, 18.29], [1.52, 6.51, 19.13], [3.03, 11.39, 7.22], [1.51, 0.0, 7.88], [3.03, 9.76, 8.81], [1.51, 11.39, 9.68], [3.03, 9.76, 10.58], [1.52, 9.76, 11.5], [3.03, 11.39, 12.21], [1.52, 13.02, 13.99], [0.0, 11.38, 14.71], [1.52, 11.37, 15.63], [0.0, 9.73, 16.52], [1.52, 11.34, 17.39], [0.0, 11.35, 18.31], [1.52, 9.67, 19.06], [1.52, 6.51, 33.22], [0.01, 8.62, 32.37], [0.0, 4.39, 32.37], [1.52, 3.21, 31.74], [1.52, 9.8, 31.74], [0.0, 10.87, 30.81], [0.0, 2.14, 30.81], [0.0, 6.51, 30.73], [1.52, 8.65, 29.92], [1.51, 4.37, 29.92], [1.52, 0.0, 30.08], [-0.0, 3.22, 29.07], [0.0, 9.8, 29.07], [1.52, 10.91, 28.2], [1.52, 2.1, 28.2], [1.52, 6.51, 28.25], [0.0, 8.63, 27.36], [-0.0, 4.38, 27.36], [0.0, 0.0, 27.36], [1.52, 3.26, 26.49], [1.52, 9.76, 26.49], [0.0, 10.84, 25.58], [0.0, 2.18, 25.58], [0.0, 6.51, 25.71], [1.52, 8.51, 24.71], [1.52, 4.51, 24.71], [1.52, 0.0, 25.32], [0.0, 3.46, 23.82], [0.0, 9.56, 23.82], [1.52, 10.78, 23.11], [1.52, 2.23, 23.11], [1.52, 6.51, 22.55], [0.0, 8.65, 21.87], [0.0, 4.37, 21.87], [0.0, 13.02, 23.36], [1.52, 3.17, 21.2], [1.52, 9.85, 21.2], [0.0, 11.17, 20.7], [0.0, 1.85, 20.7], [1.52, 13.02, 21.49]], "largest_force_eV_per_A": 0.036}, "notes_on_the_results": {"warnings": ["The joined cell has rearranged, moving an atom of Ga in Ti₂GaN by 1.9 Å, and another search could end elsewhere."]}, "run_times": ["structure search with the learned potential PET-MAD and D3 (96 atoms): 162 s on 16 vCPUs (Intel Xeon).", "r²SCAN+rVV10 relaxation of a slab in our DFT code, 3 runs (40 to 96 atoms): 48 to 188 s each on 16 vCPUs (Intel Xeon).", "r²SCAN+rVV10 single point of a slab in our DFT code, 3 runs (40 to 96 atoms): 77 to 280 s each on 16 vCPUs (Intel Xeon)."]}